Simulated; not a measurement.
{"step": "Al(CH2CHCH2)Cl2* → AlCl2* + CH2CHCH2*", "face": "Ni₂Al₃(10-11)", "about": "Part of a network of reactions for the thermal atomic layer deposition of Ni2Al3 on itself. The slab was cut from the crystal at rev-vdW-DF2's lattice (a = 4.023, c = 4.895 Å), and is 8.5 Å thick, with its lowest 56% of atoms held and Al outermost. In rev-vdW-DF2 it had the lowest surface energy of 27 endings of 9 low-index faces that aren't polar, each in its smallest cell, at chemical potentials midway between those of the film's equilibria with its two neighbouring solids. In rev-vdW-DF2's tests of this slab with Cl, CO and an adatom, a finer k-mesh than the energies' moved an energy of adsorption by up to 0.01 eV (0.9%), a wider cell (where the site was the same) by 0.01 eV (0.9%), and more held layers by 0.04 eV (2.9%), where the percentages are of those energies' mean size.", "method": "Plane-wave PAW DFT in our DFT code. rev-vdW-DF2 made the structures and vibrations, from starts that learned potentials proposed, and r²SCAN+rVV10, optB88-vdW and RPBE are single points on those structures. optB88-vdW is close kin to rev-vdW-DF2, so their agreement shows little, and RPBE has no dispersion, so it binds large fragments too weakly. A star marks what is adsorbed. Each fragment is alone in its cell on a clean face, where a film that grows is crowded and rough. Energies are electronic, with no zero-point energy unless they say so. The slab is Al60Ni30, with its lowest 50 atoms held, in a cell of 1.21 nm² by 25 Å, with a dipole correction. Its k-mesh is 2×2 shifted for structures and 3×3 for energies, which are extrapolated from a Gaussian smearing of 0.2 eV. Each energy had a search for lower electronic states. rev-vdW-DF2's also tested for a magnet, and the other methods have spin only where it found one. Wavenumbers are with the slab held still, so by the reduced mass the stretch of a bond to one of its atoms is too low, by up to about half where that atom is much the lighter. Reactants and products are each at their lowest found, and apart, from runs that aren't among those timed here. Free molecules and solids were relaxed in rev-vdW-DF2 too, in cells and meshes of their own, and each method has one cutoff for them and the slab. Atoms count as bonded within 1.22 times the sum of their covalent radii plus 0.1 Å, and hollows of different stacking aren't told apart.", "search": "The learned potential PET-MAD began 32 scans, and refined the lowest, which it also tried at 24 other places. Another learned potential climbed from 32 copies of the lowest tops. DFT tried 1 of the lowest paths, and a lower one may exist. Moves between sites and conformers are taken to be faster than the step. One calculator jumped between all these structures, which is the likely cause of any warning on its trajectory's energy.", "known_errors": ["Against 15 barriers of small molecules on Ru, Rh, Ir and NiAl, derived from measurements (three are those of functionals that match molecular beams, one of them RPBE), the mean absolute error was 0.41 eV (46% of the mean size) in rev-vdW-DF2, 0.50 (55%) in r²SCAN+rVV10, 0.35 (39%) in optB88-vdW and 0.16 (18%) in RPBE. On average rev-vdW-DF2 put the 7 from the gas 0.56 eV (77%) too low, the 5 splittings on the surface 0.29 eV (31%) too low and the 3 recombinations 0.28 eV (22%) too high. In rev-vdW-DF2, 29 differences between them of over 0.2 eV (0.87 on average) were 58% off, and 86% had the right sign. So rev-vdW-DF2 missed our pass mark (0.2 eV and 25%, with differences under 50% off and 85% right in sign). RPBE met it. Trends between faces are barely tested. No measured case had a halogen, a precursor or a large ligand, or was on Mo or a silicide.", "In all 26 whole reactions that were checked against tabulated enthalpies (of metal halides, carbonyls and RuO₄), all four methods put the way from the gaseous precursor to the film too far uphill, by a mean 1.6 to 1.9 eV a molecule (47% to 57% of the mean size). Their spread doesn't show this error, and how it's shared among the steps is unknown.", "A random 162 steps were searched again on PET-MAD alone, about three times as hard and from another seed. In rev-vdW-DF2 its top was over 0.1 eV lower (about 14% of a typical barrier) in 24, and that much higher in 11. Only 10 of the lower ones were converged saddles that lead to the products, and those were at most 0.5 eV lower.", "As a test of the program alone, VASP made r²SCAN+rVV10 single points on the same structures for 1099 steps of smaller fragments without spin. Its barriers differed from our DFT code's by a mean 0.004 eV (0.6% of their mean size), and by at most 0.03."], "outcome": "The top is a saddle that was converged on DFT's forces, with a negative curvature along its mode. DFT relaxations from its two sides gave the structures before and after it. Those could stop at 0.05 eV/Å, so either may be a shelf and no true minimum.", "top_above_the_reactants_eV": {"rev-vdW-DF2": 0.45, "r²SCAN+rVV10": 0.52, "optB88-vdW": 0.46, "RPBE": 0.41, "range": "0.11 eV, 24% of their mean size (0.07 eV without RPBE)"}, "top_above_the_free_molecule_eV": {"rev-vdW-DF2": -2.34, "r²SCAN+rVV10": -2.39, "optB88-vdW": -2.4, "RPBE": -1.19, "range": "1.21 eV, 58% of their mean size (0.06 eV without RPBE)", "signs": "agree"}, "reaction_energy_eV": {"rev-vdW-DF2": -0.25, "r²SCAN+rVV10": -0.14, "optB88-vdW": -0.29, "RPBE": -0.48, "range": "0.34 eV, 117% of their mean size (0.15 eV without RPBE)", "signs": "agree"}, "rates": {"about": "By transition-state theory, at kT/h over the highest in free energy of the top and the two sides, with no tunnelling, diffusion or count of equivalent paths. Where two fragments meet, a constant is per site, and is to be multiplied by both coverages. The adsorbate's atoms vibrate harmonically on a rigid slab, with imaginary modes and those under 50 cm⁻¹ raised to that, which understates the entropy of what is loosely bound.", "°C": [200, 300, 400], "forward": {"rev-vdW-DF2_zero_point_change_to_the_top_eV": -0.01, "rev-vdW-DF2_prefactor_over_the_top_at_300_°C_per_s": "6.9e+12", "log10_rate_constant_per_s": {"rev-vdW-DF2": [8.1, 9.0, 9.6], "r²SCAN+rVV10": [7.5, 8.4, 9.1], "optB88-vdW": [8.1, 8.9, 9.5], "RPBE": [8.6, 9.3, 9.9], "range": [1.1, 0.9, 0.8], "range_without_RPBE": [0.6, 0.6, 0.5]}}, "backward": {"rev-vdW-DF2_zero_point_change_to_the_top_eV": -0.01, "rev-vdW-DF2_prefactor_over_the_top_at_300_°C_per_s": "2.9e+12", "log10_rate_constant_per_s": {"rev-vdW-DF2": [5.0, 6.3, 7.2], "r²SCAN+rVV10": [5.6, 6.8, 7.6], "optB88-vdW": [4.6, 6.0, 6.9], "RPBE": [3.0, 4.7, 5.8], "range": [2.6, 2.1, 1.8], "range_without_RPBE": [1.0, 0.8, 0.7]}}, "from_the_gas": {"about": "Of an ideal gas that is trapped at every collision, and then either leaves or takes this step, on 15 sites a nm².", "collisions_per_site_and_s_at_10_Pa": [6900.0, 6200.0, 5700.0], "log10_chance_per_collision": {"rev-vdW-DF2": [0.0, 0.0, 0.0], "r²SCAN+rVV10": [0.0, 0.0, 0.0], "optB88-vdW": [0.0, 0.0, 0.0], "RPBE": [0.0, 0.0, 0.0], "range": [0.0, 0.0, 0.0], "range_without_RPBE": [0.0, 0.0, 0.0]}}}, "in_rev-vdW-DF2": {"apart": {"Al(CH2CHCH2)Cl2*": "Al to 2 Al; C to 1 Al (×2); Cl to 1 Al (×2)", "AlCl2*": "Al to 2 Al; Cl to 1 Al", "CH2CHCH2*": "C to 1 Al (×3)"}, "along_the_path": {"before": {"eV_against_the_top_on_the_structures_mesh": -0.18, "parting_Al1–C7_Å": 2.17, "bonded": "Al to 4 Al; C to 1 Al (×3); Cl to 1 Al"}, "top": {"eV_against_the_top_on_the_structures_mesh": 0.0, "parting_Al1–C7_Å": 2.89, "bonded": "Al to 4 Al; C to 1 Al (×3); Cl to 1 Al"}, "after": {"eV_against_the_top_on_the_structures_mesh": -0.03, "parting_Al1–C7_Å": 3.45, "bonded": "Al to 3 Al; C to 1 Al (×3); Cl to 1 Al"}}, "at_the_top": {"bonds_to_the_slab_Å": {"Al1–Al(s)": [2.6, 2.8, 2.92, 3.02], "C2–Al(s)": [2.04], "C5–Al(s)": [2.06], "C7–Al(s)": [2.08], "Cl10–Al(s)": [2.54]}, "own_bonds_Å": {"C2–C5": 1.54, "C5–C7": 1.54, "Al1–Cl10": 2.26, "Al1–Cl11": 2.13}, "bader_charge_e": "not given, as its basins were doubtful", "work_function_eV": {"clean": 3.87, "with_it": 4.65}, "largest_move_of_a_slab_atom_Å": 0.46, "wavenumbers_cm-1": "56i 51 67 83 85 121 154 161 184 204 353 373 384 443 489 504 568 607 769 906 956 1028 1044 1100 1139 1213 1356 1374 2874 2888 2913 2917 2959", "structure_Å": "Al1 0.00 0.00 2.06; C2 3.99 0.89 2.16; H3 4.99 1.02 2.62; H4 3.43 0.20 2.81; C5 3.30 2.27 2.05; H6 3.74 2.98 2.77; C7 1.77 2.28 2.20; H8 1.47 1.64 3.06; H9 1.41 3.29 2.47; Cl10 -1.65 1.44 2.60; Cl11 0.82 -0.89 3.81; Al(s) -1.76 1.41 0.06; Al(s) 1.60 -0.59 -0.17; Al(s) 1.01 2.07 0.27; Al(s) -1.10 -1.32 0.12; Al(s) 4.26 0.13 0.30; Al(s) 3.73 2.95 0.15"}}, "notes": ["No barrier was sought between the gas and its adsorbed state."], "run_times": ["a search for a fragment's poses with the learned potential PET-MAD (101 atoms): 1,325 s on 16 vCPUs (Intel Xeon).", "a search for a step's saddles with the learned potential PET-MAD (101 atoms): 909 s on 16 vCPUs (Intel Xeon).", "rev-vdW-DF2 search for a saddle and its ends in our DFT code, with the learned potential PET-MAD choosing the steps (101 atoms): 330 s on 16 vCPUs (AMD EPYC).", "rev-vdW-DF2 relaxation of a slab in our DFT code (90 atoms): 31 s on 16 vCPUs (AMD EPYC).", "rev-vdW-DF2 single point on a slab in our DFT code, with a search for lower electronic states, 3 runs (90 to 101 atoms): 43 to 1,087 s each on 16 vCPUs (Intel Xeon).", "r²SCAN+rVV10 single point on a slab in our DFT code, with a search for lower electronic states, 2 runs (90 to 101 atoms): 135 to 196 s each on 16 vCPUs (AMD EPYC).", "optB88-vdW single point on a slab in our DFT code, with a search for lower electronic states, 2 runs (90 to 101 atoms): 32 to 73 s each on 16 vCPUs (AMD EPYC, Intel Xeon).", "RPBE single point on a slab in our DFT code, with a search for lower electronic states, 2 runs (90 to 101 atoms): 32 to 42 s each on 16 vCPUs (AMD EPYC).", "searches for saddles and their ends with a learned potential, and not DFT (101 atoms): 21 s on one shared H100.", "rev-vdW-DF2 force constants of an adsorbate by finite differences in our DFT code, 2 runs (101 atoms): 468 to 782 s each on 16 vCPUs (AMD EPYC, Intel Xeon)."]}